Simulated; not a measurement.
{"case": "Pt in place of Ti at the interface of Ti₅Si₃(10-11) on Si(001)", "method": "The results below are calculated by density functional theory, and not measured. Each follows the name of its functional. The learned potential PET-MAD relaxed 235 starting structures. From its lowest, undistorted sites and displacements of the best, r²SCAN in our DFT code (PAW, 500 eV, Gaussian smearing of 0.1 eV) relaxed 28 to 0.02 eV/Å on a shifted 3×3 k-mesh, and gave the listed sites' values on 6×6. The slab has a dipole correction. Its two ends are held, at the distance that PET-MAD's relaxation or else the clean cell gave, unless r²SCAN's stress across it was over 0.3 GPa and so reset that. HSE06, also in our DFT code, ran on the whole cell at r²SCAN's structures. Its value is its difference from r²SCAN on 4×4, added to r²SCAN's. Taking that on 3×3 instead moves the energies and shifts that are given by up to 0.02 eV. For 4 of HSE06's sites our DFT code warned that a state with a gap or unpaired electrons might lie lower, which wasn't pursued. Band edges are the bulk crystal's in the same functional, placed in the cell by the potential at its atoms. For the lower density, only each region's lowest site, and any undistorted rival of a distorted one, were relaxed again by r²SCAN in a wider cell, with spin where they had it and values on 3×3. The meshes leave a change of under about 0.03 eV between the densities unresolved. A site has spin only where a moment is given. Nothing has spin–orbit coupling.", "check_against_measurements": "This method failed its check against measurements: r²SCAN missed 14 segregation and partition energies at silicides and germanides by 0.46 eV (root mean square), against 0.28 eV for guessing zero, though nearly all of those rest on one study each and about half weren't at equilibrium. Its shifts at the lowest site missed 22 measured changes in the effective barrier, mostly at unknown densities of dopant, by 0.26 eV, against 0.29 eV for guessing no change, and had the right sign for only 11 of the 15 that were 0.1 eV or more. No measurement tested the segregation energy from the semiconductor's interior, which site is lowest, the barriers themselves, or any value in HSE06 or at the lower density.", "numerical_checks": "In 24 cases at contacts, r²SCAN single points in VASP came within 0.08 eV of our DFT code's for one segregation energy each and any shift, and a finer k-mesh moved those by up to 0.04 eV. A longer search found no lower site for that energy but for a form of Se in Si that only a dense sheet can take. A slab thinner by a fifth moved four dopants' energies at one contact by up to 0.07 eV from the semiconductor's interior and 0.13 eV from the metal's.", "limits": "This is one ordered interface at 0 K, with one dopant atom in each cell. It has no steps, dislocations, vacancies, clusters or second phases, which can dominate a real sample, and nothing tests whether so much of the dopant would dissolve.", "interface": "Calculated figures here are r²SCAN's, unless another method is named. Ti₅Si₃ (Mn₅Si₃ type, space group P6_3/mcm, with a = 7.45 and c = 5.11 Å before straining) is laid with its (10-11) face on Si(001), and its [1 0 −1 −2] direction along the semiconductor's [1 1 0]. The semiconductor has r²SCAN's own lattice, and the contact is strained to fit it, by −6.4% along that direction and +3.4% across it. That leaves it under a mean compression of 4.1 GPa, which a relaxed film lacks. That stress raises a dopant's energy inside the contact by about 0.13 eV for each 5 Å³ that it adds, and does the opposite for one that shrinks the crystal. This orientation was picked because it fits a small cell, and needn't be the one in which a real film grows. The Si ends in a plane of 4 Si. The next plane has 2 Si and 2 Ti, and the one over it 1 Si. At the interface, 3 Si and 1 Ti lie off the contact's own sites, and are counted with it. The bonds from the semiconductor to the contact, up to 1.2 times the sum of the covalent radii, are 17 Si–Ti of 2.58 to 3.21 Å and 6 Si–Si of 2.39 to 2.49 Å. The slab has 29 Å of the semiconductor under 17 Å of the contact. The contact's far face is held on the strained crystal's sites, and is bare. The clean slab is calculated without spin, though r²SCAN would give the contact moments of up to 0.5 μB an atom. Hydrogen closes every bond of the semiconductor's far face. The learned potential PET-MAD searched over where each crystal ends and how the two lie, with single atoms of Ti and Si added or removed, and r²SCAN relaxed 10 of its lowest structures. The lowest of those was taken. Short anneals with that potential then found no lower arrangement of the same atoms. The search may have missed a lower structure, and kept only abrupt ones, so any mixing or further reaction of the two crystals is left out. The structure wasn't compared with a measured one.", "definitions": "The segregation energy is that of the cell with Pt on the lowest site found at the interface, less that with it on the lowest found in one side's interior, both in place of Ti. It is negative where the dopant prefers the interface, which reaches from about 3.8 Å under the boundary to 3.6 Å over it. The boundary is the height at which Si, below, meets Ti₅Si₃. The energies in sites count from that lowest site at the interface. Every cell is neutral and has one dopant, so in an interior too the dopants form a sheet. Its carriers can pass to the other side, 1 to 2 nm away, so that reference isn't a bulk crystal's at a set Fermi level. The shift is the doped cell's barrier for electrons less the clean cell's, from the electrostatic potential at the deep atoms of each side, so that it includes any band bending in the first 1 to 2 nm. The barrier for holes changes by as much the other way. A barrier lies between the Fermi level and a band edge of bulk Si, and is negative where the Fermi level is in that band. Pt was also tried in place of Si or as an interstitial, with DFT only where the potential put that near the lowest. Sites that replace different atoms are compared at the chemical potentials that the crystals Si and Ti₅Si₃ set.", "warnings": ["Some of these results are doubtful; see the notes after them."], "dopant_density_in_1e14_per_cm2": 1.69, "segregation_energy_eV": {"from the interior of Ti₅Si₃": {"r2SCAN": -0.03, "HSE06": -0.19}}, "electron_barrier_shift_eV": {"r2SCAN": 0.29, "HSE06": 0.37}, "lowest_site_at_the_interface": {"relaxed_in": "r2SCAN", "place": "the first atomic layer of Ti₅Si₃", "sort": "in place of Ti", "height_over_the_boundary_A": 0.6, "neighbours": "5 Si at 2.32 to 2.49 Å and 2 Ti at 2.89 to 3.07 Å", "replaces_atom": 121, "moved_off_that_site_A": 1.0}, "barriers_eV": {"r2SCAN": {"clean": {"for electrons": 0.11, "for holes": 0.67}, "doped": {"for electrons": 0.4, "for holes": 0.38}}, "HSE06": {"clean": {"for electrons": 0.19, "for holes": 0.96}, "doped": {"for electrons": 0.56, "for holes": 0.59}}}, "at_a_lower_density_in_r2SCAN": {"dopant_density_in_1e14_per_cm2": 0.56, "segregation_energy_eV": {"from the interior of Ti₅Si₃": 0.05}, "electron_barrier_shift_eV": 0.07, "neighbours_at_the_interface": "5 Si at 2.35 to 2.53 Å and 2 Ti at 2.79 to 2.98 Å"}, "over_all_sorts_of_site_in_r2SCAN": {"lowest_sort": {"at the interface": "in place of Si", "inside Si": "in place of Si", "inside Ti₅Si₃": "in place of Ti"}, "segregation_energy_eV": {"from the interior of Si": -2.35, "from the interior of Ti₅Si₃": -0.74}, "electron_barrier_shift_eV": 0.16}, "sites": [{"relaxed_in": "r2SCAN", "place": "the interior of Si", "sort": "in place of Si", "height_over_the_boundary_A": -15.4, "neighbours": "4 Si at 2.33 to 2.36 Å", "replaces_atom": 43, "counts_as_the_interface": false, "energy_eV": {"r2SCAN": 1.65}, "raises_the_upper_ends_levels_against_the_lowers_by_eV": {"r2SCAN": -0.27}}, {"relaxed_in": "r2SCAN", "place": "the second atomic layer of Si", "sort": "in place of Si", "height_over_the_boundary_A": -1.7, "neighbours": "4 Si at 2.33 to 2.35 Å and 2 Ti at 2.69 to 2.82 Å", "replaces_atom": 96, "counts_as_the_interface": true, "energy_eV": {"r2SCAN": -0.55}, "electron_barrier_shift_eV": {"r2SCAN": 0.51}}, {"relaxed_in": "r2SCAN", "place": "the first atomic layer of Si", "sort": "in place of Si", "height_over_the_boundary_A": -0.2, "neighbours": "4 Si at 2.37 to 2.39 Å and 3 Ti at 2.65 to 3.12 Å", "replaces_atom": 122, "counts_as_the_interface": true, "energy_eV": {"r2SCAN": -0.71, "HSE06": -0.56}, "electron_barrier_shift_eV": {"r2SCAN": 0.16, "HSE06": 0.23}}, {"relaxed_in": "r2SCAN", "place": "the first atomic layer of Ti₅Si₃", "sort": "in place of Ti", "height_over_the_boundary_A": 0.6, "neighbours": "5 Si at 2.32 to 2.49 Å and 2 Ti at 2.89 to 3.07 Å", "replaces_atom": 121, "moved_off_that_site_A": 1.0, "counts_as_the_interface": true, "energy_eV": {"r2SCAN": 0.0, "HSE06": 0.0}, "electron_barrier_shift_eV": {"r2SCAN": 0.29, "HSE06": 0.37}}, {"relaxed_in": "r2SCAN", "place": "the first atomic layer of Ti₅Si₃", "sort": "in place of Ti", "height_over_the_boundary_A": 1.0, "neighbours": "4 Si at 2.40 to 2.57 Å and 4 Ti at 2.52 to 3.13 Å", "replaces_atom": 99, "moved_off_that_site_A": 0.8, "counts_as_the_interface": true, "energy_eV": {"r2SCAN": 0.08, "HSE06": 0.19}, "electron_barrier_shift_eV": {"r2SCAN": 0.07, "HSE06": 0.1}}, {"relaxed_in": "r2SCAN", "place": "the third atomic layer of Ti₅Si₃", "sort": "in place of Ti", "height_over_the_boundary_A": 1.6, "neighbours": "6 Si at 2.47 to 2.77 Å and 4 Ti at 2.84 to 3.36 Å", "replaces_atom": 100, "counts_as_the_interface": true, "energy_eV": {"r2SCAN": 0.13}, "electron_barrier_shift_eV": {"r2SCAN": -0.04}}, {"relaxed_in": "r2SCAN", "place": "the fourth atomic layer of Ti₅Si₃", "sort": "in place of Ti", "height_over_the_boundary_A": 3.1, "neighbours": "5 Si at 2.43 to 2.77 Å and 8 Ti at 2.84 to 3.18 Å", "replaces_atom": 107, "largest_move_of_another_atom_A": 0.7, "counts_as_the_interface": true, "energy_eV": {"r2SCAN": 0.14}, "electron_barrier_shift_eV": {"r2SCAN": -0.01}}, {"relaxed_in": "r2SCAN", "place": "the interior of Ti₅Si₃", "sort": "in place of Ti", "height_over_the_boundary_A": 9.0, "neighbours": "5 Si at 2.44 to 2.77 Å and 10 Ti at 2.98 to 3.32 Å", "replaces_atom": 129, "counts_as_the_interface": false, "energy_eV": {"r2SCAN": 0.03, "HSE06": 0.19}}], "change_in_an_electrons_potential_energy": {"about": "In r²SCAN, with the dopant on that lowest site: the median over the other atoms in slices of 4 Å, against the deep atoms of Si.", "height_over_the_boundary_A": [-29, -26, -22, -18, -14, -10, -6, -2, 2, 6, 10, 14, 17], "eV": [0.0, 0.0, 0.0, 0.0, 0.0, 0.0, 0.02, -0.08, -0.27, -0.31, -0.3, -0.29, -0.29]}, "structures": {"about": "Cartesian positions in Å, both relaxed in r²SCAN. The doped one has the lowest site at the interface, and began from PET-MAD's relaxed structure. Atoms count from 1.", "cell": [[-7.6993, 0.0, 0.0], [-3.8496, -7.6993, 0.0], [0.0, 0.0, 60.6858]], "boundary_z": 36.78, "held_atoms": [1, 2, 9, 10, 17, 18, 25, 26, 33, 34, 35, 36, 37, 38, 39, 40, 152, 154, 155, 156, 158, 159, 161, 163, 165, 166], "clean": ["Si -7.370 -7.690 7.873", "Si -7.718 -5.765 9.159", "Si -1.939 -1.915 10.518", "Si -5.753 -7.689 11.878", "Si -7.678 -3.839 13.238", "Si -7.681 -1.914 14.599", "Si -5.756 -5.763 15.960", "Si -5.756 -3.838 17.322", "Si -11.220 -7.690 7.873", "Si -3.869 -5.765 9.159", "Si -5.789 -1.915 10.518", "Si -9.603 -7.689 11.878", "Si -3.828 -3.839 13.238", "Si -3.831 -1.914 14.599", "Si -9.606 -5.763 15.961", "Si -9.606 -3.838 17.322", "Si -3.521 -3.840 7.874", "Si -3.868 -1.915 9.159", "Si -9.639 -5.764 10.518", "Si -9.603 -3.839 11.878", "Si -7.678 -7.688 13.239", "Si -7.681 -5.763 14.599", "Si -1.906 -1.913 15.960", "Si -5.756 -7.688 17.321", "Si -7.371 -3.841 7.873", "Si -7.718 -1.916 9.159", "Si -5.789 -5.764 10.518", "Si -5.753 -3.839 11.878", "Si -11.527 -7.688 13.239", "Si -3.831 -5.763 14.599", "Si -5.756 -1.914 15.960", "Si -9.606 -7.688 17.321", "H -5.897 -7.689 7.670", "H -7.937 -7.690 6.500", "H -9.746 -7.690 7.671", "H -4.087 -7.690 6.500", "H -4.086 -3.840 6.500", "H -2.047 -3.840 7.672", "H -7.940 -3.840 6.501", "H -5.898 -3.841 7.667", "Si -11.531 -7.687 18.682", "Si -3.832 -5.763 20.044", "Si -5.756 -1.911 21.406", "Si -9.607 -7.686 22.770", "Si -3.833 -3.837 24.127", "Si -3.832 -1.915 25.490", "Si -9.604 -5.758 26.847", "Si -9.605 -3.844 28.222", "Si -3.832 0.004 29.569", "Si -7.681 -7.687 18.682", "Si -7.682 -5.763 20.044", "Si -1.907 -1.912 21.405", "Si -5.757 -7.686 22.766", "Si -7.681 -3.836 24.124", "Si -7.684 -1.913 25.487", "Si -5.759 -5.756 26.855", "Si -5.761 -3.826 28.216", "Si -11.532 -7.679 29.554", "Si -7.681 -3.837 18.683", "Si -7.681 -1.912 20.044", "Si -5.757 -5.762 21.404", "Si -5.757 -3.837 22.764", "Si -11.534 -7.685 24.130", "Si -3.834 -5.759 25.492", "Si -5.760 -1.909 26.847", "Si -9.603 -7.681 28.204", "Si -3.837 -3.831 29.579", "Si -3.831 -3.837 18.683", "Si -3.832 -1.912 20.044", "Si -9.606 -5.763 21.406", "Si -9.607 -3.837 22.765", "Si -7.680 -7.686 24.131", "Si -7.680 -5.757 25.487", "Si -1.907 -1.920 26.852", "Si -5.761 -7.692 28.203", "Si -7.680 -3.838 29.588", "Si -7.665 -5.782 30.936", "Si -1.887 -1.881 32.311", "Si -5.769 -7.688 33.749", "Si -7.726 -3.942 35.062", "Si -5.734 -5.123 37.230", "Si -3.861 -5.765 30.925", "Si -5.767 -1.954 32.287", "Si -9.619 -7.684 33.563", "Si -3.773 -3.798 34.903", "Si -3.862 -1.908 36.315", "Si -3.823 -1.909 30.950", "Si -9.620 -5.745 32.238", "Si -9.561 -3.831 33.591", "Si -7.807 -7.612 35.041", "Si -7.991 -5.769 36.622", "Si -1.600 -2.732 38.166", "Si -7.683 -1.887 30.923", "Si -5.757 -5.772 32.342", "Si -5.783 -3.856 33.695", "Si -11.439 -7.677 35.043", "Si -3.586 -5.655 36.329", "Si -5.710 -2.749 37.580", "Ti -5.923 -0.002 37.319", "Ti -9.838 -5.204 38.620", "Si -4.280 -6.632 38.507", "Ti -6.950 -1.699 39.650", "Ti -6.977 -6.441 39.065", "Ti -3.228 -0.216 41.401", "Ti -7.066 -3.207 42.007", "Ti -2.264 -3.077 40.800", "Ti -5.111 -4.234 39.651", "Ti -6.117 -0.516 42.637", "Ti -3.976 -6.638 40.978", "Ti -8.840 -5.607 41.675", "Ti -3.879 -1.599 38.871", "Si -0.881 -1.214 42.049", "Si -7.761 -4.123 39.729", "Si -4.737 -2.297 41.264", "Si -1.609 -0.748 39.568", "Si -6.208 -5.552 41.608", "Si -9.262 -7.418 39.976", "Ti -3.197 -1.780 43.369", "Ti -4.127 -4.504 42.767", "Si -9.357 -3.813 43.352", "Ti -1.945 -0.217 36.853", "Si -7.708 -2.027 36.468", "Ti -7.048 -4.778 44.050", "Ti -3.245 -3.266 45.381", "Ti -7.099 -6.269 46.092", "Ti -10.037 -6.040 44.738", "Ti -5.265 -7.104 43.707", "Ti -7.967 -1.995 44.687", "Ti -5.052 -0.915 45.738", "Si -8.615 -4.232 46.104", "Si -7.943 -7.121 43.739", "Si -4.775 -5.297 45.359", "Si -2.352 -0.915 45.738", "Si -5.540 -2.733 44.109", "Ti -6.177 -3.502 46.712", "Ti -3.204 -0.066 48.112", "Ti -3.201 -4.760 47.406", "Ti -3.249 -6.252 49.436", "Ti -3.257 -1.567 50.138", "Ti -6.177 -1.327 48.790", "Ti -1.412 -2.411 47.751", "Ti -6.168 -6.483 50.765", "Ti -7.968 -5.000 48.722", "Ti -5.061 -3.911 49.795", "Ti -4.130 -7.517 46.783", "Si -8.611 -7.218 50.159", "Si -4.097 -2.416 47.760", "Si -0.926 -0.597 49.405", "Si -9.385 -6.795 47.373", "Si -2.343 -3.908 49.772", "Si -5.530 -5.725 48.144", "Ti -3.197 -3.067 52.125", "Ti -7.042 -0.075 51.419", "Ti -7.083 -1.555 53.446", "Ti -3.233 -4.564 54.147", "Ti -6.163 -4.317 52.818", "Ti -9.083 -5.424 51.832", "Ti -4.117 -0.304 52.753", "Ti -5.032 -6.909 53.796", "Ti -7.941 -2.830 50.830", "Si -4.757 -2.530 54.186", "Si -4.082 -5.433 51.849", "Si -8.607 -3.589 53.407", "Si -5.518 -2.109 51.457", "Si -10.039 -6.909 53.796", "Si -1.673 -1.033 52.164"], "doped": ["Si -7.370 -7.690 7.703", "Si -7.718 -5.765 8.988", "Si -1.937 -1.897 10.349", "Si -5.745 -7.666 11.709", "Si -7.669 -3.802 13.070", "Si -7.667 -1.872 14.431", "Si -5.741 -5.707 15.793", "Si -5.736 -3.778 17.155", "Si -11.220 -7.690 7.703", "Si -3.869 -5.765 8.988", "Si -5.788 -1.897 10.348", "Si -9.595 -7.666 11.708", "Si -3.819 -3.802 13.070", "Si -3.818 -1.872 14.431", "Si -9.591 -5.707 15.793", "Si -9.586 -3.777 17.155", "Si -3.521 -3.840 7.703", "Si -3.868 -1.915 8.989", "Si -9.637 -5.746 10.348", "Si -9.595 -3.817 11.708", "Si -7.669 -7.652 13.070", "Si -7.667 -5.722 14.431", "Si -1.891 -1.858 15.793", "Si -5.736 -7.627 17.155", "Si -7.371 -3.841 7.702", "Si -7.718 -1.916 8.988", "Si -5.788 -5.746 10.348", "Si -5.745 -3.817 11.709", "Si -11.519 -7.652 13.070", "Si -3.817 -5.722 14.431", "Si -5.741 -1.858 15.793", "Si -9.586 -7.628 17.155", "H -5.897 -7.689 7.499", "H -7.937 -7.690 6.330", "H -9.746 -7.690 7.500", "H -4.087 -7.690 6.330", "H -4.086 -3.840 6.330", "H -2.047 -3.840 7.502", "H -7.940 -3.840 6.331", "H -5.898 -3.841 7.497", "Si -11.510 -7.613 18.517", "Si -3.806 -5.683 19.878", "Si -5.730 -1.817 21.242", "Si -9.575 -7.587 22.604", "Si -3.801 -3.726 23.964", "Si -3.793 -1.795 25.322", "Si -9.567 -5.628 26.686", "Si -9.563 -3.704 28.053", "Si -3.793 0.158 29.421", "Si -7.660 -7.613 18.517", "Si -7.656 -5.683 19.878", "Si -1.880 -1.819 21.241", "Si -5.725 -7.587 22.600", "Si -7.648 -3.723 23.964", "Si -7.646 -1.793 25.324", "Si -5.722 -5.628 26.699", "Si -5.717 -3.684 28.048", "Si -11.486 -7.539 29.399", "Si -7.660 -3.762 18.517", "Si -7.656 -1.833 19.879", "Si -5.730 -5.668 21.238", "Si -5.726 -3.739 22.601", "Si -11.501 -7.571 23.965", "Si -3.800 -5.644 25.331", "Si -5.717 -1.774 26.680", "Si -9.560 -7.546 28.045", "Si -3.792 -3.679 29.410", "Si -3.810 -3.762 18.517", "Si -3.806 -1.833 19.879", "Si -9.579 -5.668 21.241", "Si -9.575 -3.740 22.603", "Si -7.647 -7.572 23.964", "Si -7.643 -5.642 25.327", "Si -1.870 -1.785 26.687", "Si -5.721 -7.560 28.052", "Si -7.636 -3.677 29.416", "Si -7.608 -5.602 30.769", "Si -1.861 -1.695 32.151", "Si -5.734 -7.497 33.600", "Si -7.710 -3.816 34.865", "Si -5.768 -5.098 37.062", "Si -3.801 -5.611 30.750", "Si -5.724 -1.790 32.156", "Si -9.552 -7.493 33.392", "Si -3.703 -3.590 34.850", "Si -3.680 -1.643 36.247", "Si -3.794 -1.762 30.793", "Si -9.562 -5.570 32.063", "Si -9.554 -3.651 33.425", "Si -7.759 -7.416 34.909", "Si -8.053 -5.602 36.473", "Si -1.590 -3.009 38.303", "Si -7.639 -1.743 30.780", "Si -5.690 -5.608 32.169", "Si -5.705 -3.710 33.570", "Si -11.390 -7.471 34.837", "Si -3.553 -5.508 36.220", "Si -5.643 -2.717 37.454", "Ti -5.954 -0.010 37.230", "Ti -9.834 -5.345 38.579", "Si -4.382 -6.609 38.339", "Ti -6.979 -1.778 39.647", "Ti -6.981 -6.510 38.961", "Ti -3.276 -0.234 41.424", "Ti -7.091 -3.251 42.006", "Ti -2.293 -3.145 40.835", "Ti -5.131 -4.241 39.548", "Ti -6.144 -0.558 42.641", "Ti -3.991 -6.686 40.872", "Ti -8.871 -5.668 41.685", "Ti -3.923 -1.623 38.898", "Si -0.903 -1.246 42.050", "Si -7.757 -4.227 39.741", "Si -4.762 -2.349 41.255", "Si -1.616 -0.811 39.723", "Si -6.215 -5.576 41.534", "Si -9.271 -7.485 39.968", "Ti -3.210 -1.827 43.372", "Ti -4.139 -4.556 42.750", "Si -9.371 -3.866 43.364", "Pt -1.604 -0.910 37.322", "Si -7.505 -1.858 36.109", "Ti -7.055 -4.830 44.027", "Ti -3.256 -3.296 45.385", "Ti -7.108 -6.294 46.094", "Ti -10.050 -6.079 44.753", "Ti -5.276 -7.132 43.691", "Ti -7.980 -2.027 44.685", "Ti -5.068 -0.956 45.746", "Si -8.621 -4.257 46.094", "Si -7.966 -7.175 43.764", "Si -4.786 -5.328 45.348", "Si -2.364 -0.939 45.729", "Si -5.555 -2.780 44.110", "Ti -6.184 -3.535 46.710", "Ti -3.211 -0.090 48.112", "Ti -3.211 -4.786 47.401", "Ti -3.252 -6.268 49.435", "Ti -3.259 -1.580 50.138", "Ti -6.183 -1.345 48.792", "Ti -1.414 -2.432 47.747", "Ti -6.170 -6.492 50.766", "Ti -7.976 -5.020 48.720", "Ti -5.068 -3.925 49.795", "Ti -4.141 -7.542 46.781", "Si -8.614 -7.233 50.162", "Si -4.104 -2.442 47.764", "Si -0.931 -0.611 49.402", "Si -9.394 -6.823 47.372", "Si -2.349 -3.922 49.770", "Si -5.538 -5.749 48.148", "Ti -3.197 -3.067 52.125", "Ti -7.047 -0.081 51.419", "Ti -7.083 -1.555 53.446", "Ti -3.233 -4.564 54.147", "Ti -6.163 -4.317 52.818", "Ti -9.082 -5.429 51.831", "Ti -4.117 -0.304 52.753", "Ti -5.032 -6.909 53.796", "Ti -7.946 -2.839 50.828", "Si -4.757 -2.530 54.186", "Si -4.082 -5.436 51.847", "Si -8.607 -3.589 53.407", "Si -5.520 -2.114 51.454", "Si -10.039 -6.909 53.796", "Si -1.673 -1.033 52.164"]}, "notes_on_the_results": {"warnings": ["At the interface r²SCAN puts Pt 0.71 eV lower in place of Si, so the main values aren't those of its lowest site.", "In r²SCAN a site in the first atomic layer of Ti₅Si₃ is only 0.08 eV over the interface's lowest and gives a shift of +0.07 eV, so the shift hangs on which is taken.", "In r²SCAN the fit leaves Ti₅Si₃ under a mean pressure of 4.1 GPa, which can move a misfitting dopant's energy there by tenths of an eV from a relaxed film's."]}, "run_times": ["r²SCAN relaxation in our DFT code, 33 runs (166 to 167 atoms): 239 to 637 s each on 16 vCPUs (AMD EPYC).", "search of the dopant's sites with the learned potential PET-MAD (166 atoms): 829 s on 16 vCPUs (AMD EPYC).", "r²SCAN single point in our DFT code, 22 runs (2 to 166 atoms): 3 to 773 s each on 16 vCPUs (AMD EPYC).", "HSE06 single point in our DFT code, 5 runs (166 atoms): 496 to 755 s each on 60 vCPUs (AMD EPYC, Intel Xeon).", "HSE06 single point in our DFT code, 5 runs (166 atoms): 439 to 535 s each on 32 vCPUs (AMD EPYC).", "HSE06 single point in our DFT code (2 atoms): 7 s on 16 vCPUs (AMD EPYC).", "HSE06 single point in our DFT code (16 atoms): 127 s on 16 vCPUs (AMD EPYC).", "r²SCAN relaxation in our DFT code, 3 runs (498 atoms): 756 to 1,270 s each on 32 vCPUs (AMD EPYC).", "r²SCAN single point in our DFT code, 4 runs (498 atoms): 581 to 1,034 s each on 60 vCPUs (AMD EPYC, Intel Xeon).", "run in our DFT code that needed a larger machine (498 atoms): 1,402 s on 32 vCPUs (AMD EPYC).", "r²SCAN relaxation in our DFT code (498 atoms): 645 s on 60 vCPUs (Intel Xeon).", "r²SCAN band edges of a bulk crystal in our DFT code, 2 runs (2 atoms): 5 s each on 16 vCPUs (AMD EPYC).", "HSE06 band edges of a bulk crystal in our DFT code (2 atoms): 7 s on 16 vCPUs (AMD EPYC)."]}